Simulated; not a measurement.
{"formula": "AlN", "space_group": "P6_3mc", "property": "the optical frequencies, with the atoms that move in each", "method": {"name": "lattice dynamics at Γ, starting from the crystal as relaxed in PBE+D3", "program": "our DFT code", "run_in": "PBE+D3", "as_run": ["Our DFT code calculated the vibrations at Γ by perturbation theory in PBE+D3, for the relaxed crystal."], "in_general": "The harmonic frequencies at the zone centre of the primitive cell are calculated in the ground state's own method and magnetic order, for a metal or an insulator. They leave out the longitudinal shift, anharmonicity and the rest of the zone, so they can't show that a crystal is stable. Against 15 or more crystals' measurements, r²SCAN's and HSE06's highest frequency was typically 2 or 3% off, more if soft. Our DFT code gives the force constants, or VASP the forces on displaced atoms, from which our own scripts take them. The scripts impose the crystal's symmetry and the acoustic sum rule, and find the modes."}, "notes": ["Our DFT code calculated the vibrations at Γ by perturbation theory in PBE+D3, for the relaxed crystal."], "structure": {"cell": {"a": 3.109, "c": 4.979}, "sites": [["Al", "2b", "1/3", "2/3", 0], ["N", "2b", "1/3", "2/3", 0.3818]], "relaxed_in": "PBE+D3", "starting_structure": "a measured one from the Crystallography Open Database"}, "values": {"lowest_optical_vibration_at_Γ_in_cm⁻¹": 236, "highest_vibration_at_Γ_without_the_longitudinal_shift_in_cm⁻¹": 722}, "notes_on_the_results": {"notes": ["Optical vibrations at Γ in cm⁻¹, each with the element that has the largest share of its kinetic energy: 236 (×2, 71% Al), 547 (100% Al), 612 (66% N), 658 (×2, 71% N), 668 (×2, 66% N), 722 (100% N). In a polar crystal these are the transverse frequencies.", "Each element's frequency in cm⁻¹, if one of its atoms moved in every primitive cell, all in step, with the other atoms held, as a root mean square over sites and directions: Al 421 and N 577. That leaves out the forces between an atom and its own copies, the nearest 3.1 Å away, so an atom that moved alone could be far faster. The root mean square of all the frequencies at Γ, with the three acoustic ones as zero, is 505 cm⁻¹."]}, "run_times": {"this_calculation": ["Our DFT code, PBE+D3 DFPT Γ-point phonons with their ground state (4 atoms, 320 k-points): 4 s on 4 vCPUs (Intel Xeon)."]}}